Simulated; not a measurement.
{"series": "The hops that limit the travel of guests between the sites in wurtzite AlN, at the charge +1", "what_changes": "the guest", "about": "These values are gathered from the members' own records, and the series may have further members that aren't given here. A pair of members is compared in the methods that have both. The methods disagree on it if two put it in opposite orders, each by more than any stated margin, and it's otherwise too close to tell if one is within that margin. Signs are counted likewise. A percentage is null where the mean size is within the margin. Agreement between methods doesn't show that they're right.", "quantities": [{"quantity": "the migration volume, in Å³", "methods_and_checks": ["Plane-wave PAW DFT, from supercells' stresses, with each method on its own lattice. This kind missed its check against measurements. The main methods missed five measured migration volumes, all small, by 93% of their mean size on average. Only one was in a host with a gap, germanium, where r²SCAN has the right sign but over twice the size. No saddle's anisotropy was checked. A migration volume can depend on the supercell's size, mostly in oxides and Ge. In r²SCAN a larger supercell changed 13 of 77 migration volumes by over 10% and 0.5 Å³, with a median of 19% among those. Ten of them were among the 32 in oxides, and two among the five in Ge."], "members": [{"member": "an interstitial Ag", "r²SCAN": 2.4, "HSE06": 2.4, "PBEsol": 2.4}, {"member": "an interstitial Au", "r²SCAN": 2.0, "HSE06": 1.9, "PBEsol": 2.1}, {"member": "an interstitial Cl", "note": "The atom that moves most is Al.", "r²SCAN": 1.7, "HSE06": 1.5, "PBEsol": 1.7}, {"member": "an interstitial Co", "r²SCAN": 6.6, "HSE06": 6.5, "PBEsol": 6.7}, {"member": "an interstitial Ga", "r²SCAN": 1.7, "HSE06": 1.8, "PBEsol": 1.9}, {"member": "an interstitial H", "r²SCAN": -3.8, "HSE06": -3.9, "PBEsol": -3.8}, {"member": "an interstitial K", "r²SCAN": 4.3, "HSE06": 4.4, "PBEsol": 4.4}, {"member": "an interstitial Li", "r²SCAN": 1.7, "HSE06": 1.7, "PBEsol": 1.7}, {"member": "an interstitial Na", "r²SCAN": 4.3, "HSE06": 4.2, "PBEsol": 4.2}], "agreement": {"margin": 0.7, "all methods": {"on_each_member's_sign": {"agree": 9, "disagree": 0}, "on_each_pair's_order": {"agree": 25, "disagree": 0, "too_close_to_tell": 11}}, "HSE06 against r²SCAN": {"on_each_member's_sign": {"agree": 9, "disagree": 0}, "on_each_pair's_order": {"agree": 25, "disagree": 0, "too_close_to_tell": 11}, "mean_difference": -0.0444, "mean_absolute_difference_as_percent_of_the_mean_size": 2.8, "mean_absolute_difference_in_changes_between_members_as_percent_of_their_mean_size": 3.8}, "PBEsol against r²SCAN": {"on_each_member's_sign": {"agree": 9, "disagree": 0}, "on_each_pair's_order": {"agree": 25, "disagree": 0, "too_close_to_tell": 11}, "mean_difference": 0.0444, "mean_absolute_difference_as_percent_of_the_mean_size": 2.1, "mean_absolute_difference_in_changes_between_members_as_percent_of_their_mean_size": 3.3}}}]}